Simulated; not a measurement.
{"formula": "Ta3Sb(PO4)6", "space_group": "R3", "property": "Mössbauer parameters", "of": {"nucleus": "121Sb"}, "method": {"name": "r²SCAN", "program": "dft", "known_error": "In our tests its isomer shifts missed 16 measured ones by 0.5 mm/s on average, and its quadrupole couplings missed 83 measured ones of various elements, three of them Sb's, by 10% in the median."}, "notes": ["The parameters are for atoms at rest. Velocities are for the γ ray of 37.13 keV. The coupling is eQVzz, for the ground level's tabulated quadrupole moment Q of −543 mb (Stone, IAEA, INDC(NDS)-0833, 2021).", "The isomer shift is against InSb, from the density at the nucleus by a straight line that is fitted to the measured shifts of 16 sites. In our tests that line put InSb itself at +0.47 mm/s, and not at zero. How well it ranks similar crystals hasn't been tested.", "Spin–orbit coupling is left out, which can move the gradients at and beside Ta and Sb. In our tests it moved some heavy elements' by next to nothing, and Bi's in Bi₂Se₃ by over half.", "The remaining notes are on the crystal's structure and ground state.", "The gap in r²SCAN is typically 20 to 30% too narrow, by our tests."], "structure": {"cell": {"a": 8.726, "c": 22.379}, "sites": [["Ta", "3a", 0, 0, 0], ["Ta", "3a", 0, 0, 0.2175], ["Ta", "3a", 0, 0, 0.4986], ["Sb", "3a", 0, 0, 0.7191], ["P", "9b", 0.0006, 0.7153, 0.6074], ["P", "9b", 0.0235, 0.2802, 0.1077], ["O", "9b", 0.0204, 0.8249, 0.5507], ["O", "9b", 0.0458, 0.1951, 0.1646], ["O", "9b", 0.0753, 0.2074, 0.0529], ["O", "9b", 0.075, 0.494, 0.4365], ["O", "9b", 0.1501, 0.6848, 0.9294], ["O", "9b", 0.164, 0.4785, 0.1138], ["O", "9b", 0.1738, 0.7316, 0.3259], ["O", "9b", 0.1825, 0.729, 0.619]], "relaxed_in": "r²SCAN", "starting_structure": "a calculated one from the Materials Project"}, "values": {"sites": {"Sb": {"isomer_shift_mm_per_s": -12.94, "quadrupole_coupling_mm_per_s": 1.22, "Vzz_1e21_V_per_m2": -2.78, "asymmetry": 0, "Vzz_axis": "along c"}}}, "ground_state": {"method": "r²SCAN", "program": "dft", "energy_above_hull_meV_per_atom": 0, "magnetic_order": "none"}, "notes_on_the_results": {"notes": ["By Löwdin's projections, Sb's valence shell holds 1.90 s and 1.41 p electrons, of which the p orbital along the axis of Vzz holds 0.48 electrons, and the two across it 0.46 each on average. These counts move charge from anions to cations, so they compare only between sites with like neighbours, and to about 0.03 electron. In our tests an imbalance of under 0.2 electron followed the gradient poorly. In a few test crystals an s electron was worth about −19 mm/s of shift, and a p electron +1."]}, "run_times": {"this_property": ["r²SCAN single point with electric field gradients (34 atoms, 98 k-points): 16 s on 16 vCPUs (AMD EPYC).", "r²SCAN single point (34 atoms, 98 k-points): 25 s on 16 vCPUs (AMD EPYC).", "Together these used 11 vCPU-minutes."]}}